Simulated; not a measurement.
{"material": "amorphous SiO₂/largely crystalline HfO₂ with an oxide layer of 75% Y and 25% Ta", "family": "dipole layers between amorphous silica and largely crystalline hafnia", "design": {"dopant": "Y", "codopant": "Ta", "share": 25}, "added_cations_1e14_per_cm2": {"Ta": 1.81, "Y": 5.44}, "method": "Learned potentials made this structure. NEP89 quenched the two films, and PET-MAD relaxed them, and then, with every mass set to 25 u, melted the middle of the stack at 5000 K, held it at 3200 K for 4.5 ps, cooled it to 1400 K in 9 ps and then to 100 K, and relaxed it. r²SCAN at 500 eV (PAW, Γ point, dipole correction) then relaxed it for up to 12 steps, towards 0.12 eV/Å. Atoms tagged 0 stayed where the potentials put them, and those tagged 2 moved as one body. The undoped stacks' and crystalline oxides' values were calculated beforehand in the DFT code, with the same PAW files. A threshold shift is the vacuum step of a blank, which is the same stack with a layer of HfO₂, less this stack's.", "check_against_measurements": "This method missed its check: for six elements, differences between mean shifts were 0.32 V off, where 0.25 was allowed and predicting no change gives 0.44. That supports a large change's direction, and not its size. The other quantities are unchecked. Measured with Y alone, in other stacks: −0.14 V for 0.1 nm of its oxide, and −0.22 V for 0.7 nm (Zheng et al., IEEE Transactions on Electron Devices, 2022).", "limits": "There is no silicon channel, gate metal or fixed charge, and the layer was put at the interface by hand. The potentials have no explicit long-range electrostatics. PET-MAD's energies favour large dipoles more than r²SCAN's do, so it probably exaggerates differences between layers. The slab's free faces can set its gap. The melt's height is fixed by an assumed volume for each oxide, which the added thickness mostly repeats.", "note": "This is one small glass. Its step scatters from glass to glass by 0.6 to 1.2 V, depending on the layer, so only the mean of many is a prediction. A state's shares are as the DFT code divides it among the atoms, and another division would give other shares.", "zero_of_the_shifts": "The blank only adds HfO₂ to HfO₂, which should shift nothing, yet its vacuum step lies 0.26 ± 0.05 V from that of the stack with no layer, for an unknown cause. So the zero of these shifts is unsure by about that much, and those from the blank were mostly more negative than the measured ones. This layer's mean shift is negative from the blank and positive from the stack with no layer, so the calculation doesn't show which way it moves a threshold.", "threshold_shift_of_all_cells_V": {"mean": -0.205, "standard_error": 0.072, "cells": 128, "mean_from_the_stack_with_no_layer": 0.06}, "r2SCAN": {"vacuum_step_hafnia_less_silica_eV": -2.482, "slab_gap_eV": 3.704, "highest_filled_state_shares": {"O": 0.95, "Si": 0.02, "Hf": 0.01, "Ta": 0.0, "Y": 0.02}, "lowest_empty_state_shares": {"O": 0.4, "Si": 0.0, "Hf": 0.59, "Ta": 0.01, "Y": 0.0}, "threshold_shift_V": 0.837, "largest_force_left_eV_per_angstrom": 0.113, "dopants": {"Ta": {"effective_coordination_number": 4.67, "oxygen_bond_angstrom": 1.931, "share_of_its_oxygens_on_Si": 0.36, "share_of_its_oxygens_on_Hf": 0.45}, "Y": {"effective_coordination_number": 4.89, "oxygen_bond_angstrom": 2.269, "share_of_its_oxygens_on_Si": 0.54, "share_of_its_oxygens_on_Hf": 0.5}}, "Si_O_Si_bridges": 38, "oxygens_on_one_Si": 20, "O_O_bonds": 0}, "structure_from_the_learned_potentials": {"cell_angstrom": [10.5, 10.5, 30.0], "elements": "O O O O O O Si Si Si O O O Si O Si Si Si Si O O O O O Si O O O Si O O Si O O O Si O O O Si O O Si O O O O O Si Si O Si O O O O O Si O O Si O Si O Si Si Si O O Si O O O O Hf Hf O Hf Hf O O Hf O O O Hf O O O O O O O Hf O Hf O O O O O Hf Hf O O O Hf Hf Hf O Hf O Hf O O O Hf O Hf O O O O O Hf O O O O O Hf O O Hf O Hf O O O Hf O O Hf Hf O O O O O O O Ta O Y O O Y O O O Y Y Ta Y O O Y", "tags": "1100110000001101000110000111010110110110110000010000101110000101010101111222211212222121212221212122212221121111211212122121111222121111111122121111111111111111111111", "positions_angstrom": [[2.444, 7.299, 13.087], [2.958, 5.762, 10.887], [2.245, 6.961, 6.284], [9.739, 0.756, 5.498], [7.22, 1.163, 13.134], [6.544, 0.064, 10.815], [4.377, 3.445, 7.066], [8.325, 4.834, 6.846], [2.793, 5.748, 7.213], [3.972, 4.904, 6.434], [1.731, 2.239, 9.136], [9.006, 8.667, 5.826], [7.145, 8.044, 16.616], [2.332, 9.722, 11.934], [6.05, 4.673, 9.074], [5.984, 0.545, 12.294], [5.438, 9.182, 6.902], [8.047, 7.608, 6.623], [8.058, 1.578, 7.269], [0.476, 1.117, 11.226], [4.094, 8.05, 10.721], [2.16, 9.079, 8.035], [0.265, 2.458, 7.074], [9.608, 6.411, 8.857], [4.755, 3.789, 8.626], [6.77, 3.945, 10.356], [3.312, 4.804, 13.206], [0.741, 10.069, 11.571], [3.973, 8.956, 6.227], [8.83, 4.659, 12.693], [6.451, 1.424, 7.146], [5.031, 1.933, 12.221], [2.364, 2.758, 11.742], [10.213, 9.863, 7.705], [9.997, 4.923, 11.559], [0.013, 3.598, 10.747], [1.187, 9.284, 5.628], [5.501, 6.071, 9.739], [1.654, 3.06, 16.328], [9.506, 5.06, 7.959], [9.5, 5.996, 10.423], [2.374, 5.865, 12.402], [5.422, 9.258, 8.545], [1.712, 4.614, 7.685], [3.032, 2.526, 6.952], [6.487, 8.022, 6.496], [5.645, 2.652, 6.434], [3.993, 6.612, 9.983], [9.346, 2.083, 6.408], [3.34, 6.514, 8.525], [2.411, 8.58, 6.499], [6.914, 4.845, 7.693], [6.208, 7.117, 17.613], [8.411, 7.38, 8.232], [0.444, 9.32, 10.182], [0.07, 9.574, 12.917], [1.175, 2.457, 10.676], [0.404, 7.352, 8.628], [8.251, 6.157, 5.909], [1.647, 2.975, 7.707], [6.047, 0.08, 6.343], [3.832, 9.48, 11.402], [5.942, 1.275, 8.679], [6.065, 3.287, 15.749], [10.173, 9.781, 6.084], [5.509, 0.025, 9.555], [8.738, 3.546, 5.925], [4.041, 0.099, 10.238], [0.667, 8.96, 8.649], [4.915, 9.811, 12.61], [0.075, 2.905, 16.001], [5.162, 3.444, 14.352], [8.534, 8.547, 17.355], [2.06, 4.389, 22.97], [9.058, 4.383, 22.976], [0.309, 0.247, 22.678], [0.314, 6.972, 24.071], [7.165, 8.221, 20.417], [5.45, 9.295, 20.958], [7.312, 5.498, 22.691], [0.007, 8.443, 16.796], [7.312, 0.249, 22.685], [5.563, 5.829, 24.502], [0.293, 2.969, 22.487], [3.81, 1.719, 24.071], [5.63, 6.875, 20.181], [2.059, 0.579, 24.488], [3.915, 4.35, 18.934], [5.557, 3.017, 24.456], [2.072, 9.342, 20.727], [2.069, 8.272, 24.434], [3.828, 8.221, 22.483], [0.305, 1.721, 24.07], [0.318, 9.306, 18.754], [3.819, 6.974, 24.07], [7.105, 9.754, 19.147], [9.064, 8.27, 24.448], [7.54, 7.244, 15.282], [2.065, 5.832, 24.494], [2.052, 3.019, 24.437], [5.564, 9.634, 22.966], [0.429, 8.022, 20.334], [9.06, 0.574, 24.496], [3.813, 0.249, 22.676], [5.569, 8.271, 24.446], [7.314, 3.026, 20.392], [5.996, 0.536, 17.951], [5.563, 4.383, 22.979], [5.993, 9.313, 16.57], [3.914, 2.904, 20.353], [8.995, 5.585, 17.126], [5.589, 5.475, 18.648], [5.555, 0.574, 24.494], [7.98, 0.983, 17.502], [2.159, 4.091, 20.764], [7.308, 1.72, 24.078], [5.691, 1.904, 16.528], [9.06, 9.633, 22.969], [4.057, 9.818, 18.618], [9.067, 5.827, 24.5], [3.818, 2.97, 22.49], [2.534, 1.535, 19.908], [3.816, 5.496, 22.686], [1.99, 0.298, 18.363], [3.633, 6.952, 18.457], [0.185, 1.219, 18.655], [5.6, 4.102, 20.896], [9.051, 3.017, 24.454], [7.306, 2.967, 22.493], [2.062, 9.638, 22.963], [9.027, 4.172, 20.787], [0.31, 5.495, 22.685], [3.811, 8.226, 20.324], [5.669, 1.882, 19.52], [9.051, 0.034, 19.0], [8.678, 1.552, 20.266], [9.13, 9.322, 20.798], [7.371, 4.511, 18.909], [2.075, 5.368, 19.032], [8.796, 6.894, 20.026], [0.308, 8.22, 22.485], [7.316, 6.974, 24.078], [4.092, 8.319, 17.031], [7.318, 8.218, 22.488], [0.194, 7.263, 15.246], [10.295, 10.145, 15.888], [2.144, 6.83, 20.523], [7.621, 3.395, 15.237], [2.1, 4.539, 16.998], [3.798, 7.274, 15.479], [3.428, 2.523, 13.307], [2.183, 9.133, 16.817], [9.048, 1.474, 15.644], [0.418, 6.726, 18.636], [2.476, 3.24, 14.928], [3.676, 5.15, 15.345], [0.773, 5.457, 12.411], [2.289, 1.756, 17.096], [5.505, 4.574, 16.649], [0.347, 2.59, 20.315], [6.912, 3.346, 12.432], [9.26, 5.385, 18.911], [9.059, 5.751, 14.957], [2.933, 0.913, 13.881], [0.303, 4.248, 18.916], [1.732, 8.967, 14.146]]}, "structure_after_r2SCAN": {"cell_angstrom": [10.5, 10.5, 30.0], "elements": "O O O O O O Si Si Si O O O Si O Si Si Si Si O O O O O Si O O O Si O O Si O O O Si O O O Si O O Si O O O O O Si Si O Si O O O O O Si O O Si O Si O Si Si Si O O Si O O O O Hf Hf O Hf Hf O O Hf O O O Hf O O O O O O O Hf O Hf O O O O O Hf Hf O O O Hf Hf Hf O Hf O Hf O O O Hf O Hf O O O O O Hf O O O O O Hf O O Hf O Hf O O O Hf O O Hf Hf O O O O O O O Ta O Y O O Y O O O Y Y Ta Y O O Y", "tags": "1100110000001101000110000111010110110110110000010000101110000101010101111222211212222121212221212122212221121111211212122121111222121111111122121111111111111111111111", "positions_angstrom": [[2.308, 7.287, 12.849], [2.865, 5.705, 10.753], [2.245, 6.961, 6.284], [9.739, 0.756, 5.498], [7.293, 0.991, 13.208], [6.607, -0.003, 10.8], [4.377, 3.445, 7.066], [8.325, 4.834, 6.846], [2.793, 5.748, 7.213], [3.972, 4.904, 6.434], [1.731, 2.239, 9.136], [9.006, 8.667, 5.826], [7.092, 7.97, 16.333], [2.347, 9.75, 11.922], [6.05, 4.673, 9.074], [6.059, 0.435, 12.292], [5.438, 9.182, 6.902], [8.047, 7.608, 6.623], [8.058, 1.578, 7.269], [0.45, 1.132, 11.239], [4.073, 8.009, 10.735], [2.16, 9.079, 8.035], [0.265, 2.458, 7.074], [9.608, 6.411, 8.857], [4.755, 3.789, 8.626], [6.79, 3.94, 10.336], [3.36, 4.859, 13.045], [0.753, 10.085, 11.57], [3.973, 8.956, 6.227], [8.806, 4.58, 12.582], [6.451, 1.424, 7.146], [5.16, 1.843, 12.153], [2.39, 2.742, 11.644], [10.213, 9.863, 7.705], [9.985, 4.865, 11.477], [-0.011, 3.568, 10.648], [1.187, 9.284, 5.628], [5.492, 6.051, 9.768], [1.476, 3.024, 15.949], [9.506, 5.06, 7.959], [9.5, 6.005, 10.421], [2.317, 5.819, 12.264], [5.422, 9.258, 8.545], [1.712, 4.614, 7.685], [3.032, 2.526, 6.952], [6.487, 8.022, 6.496], [5.645, 2.652, 6.434], [3.976, 6.585, 9.973], [9.346, 2.083, 6.408], [3.34, 6.514, 8.525], [2.411, 8.58, 6.499], [6.914, 4.845, 7.693], [6.074, 7.073, 17.28], [8.411, 7.38, 8.232], [0.46, 9.329, 10.185], [0.067, 9.649, 12.932], [1.16, 2.44, 10.637], [0.404, 7.352, 8.628], [8.251, 6.157, 5.909], [1.647, 2.975, 7.707], [6.047, 0.08, 6.343], [3.845, 9.448, 11.401], [5.942, 1.275, 8.679], [6.029, 3.304, 15.512], [10.173, 9.781, 6.084], [5.542, 0.014, 9.554], [8.738, 3.546, 5.925], [4.083, 0.082, 10.26], [0.667, 8.96, 8.649], [4.962, 9.731, 12.599], [-0.075, 2.839, 15.541], [5.112, 3.466, 14.139], [8.422, 8.425, 17.218], [1.983, 4.309, 22.6], [8.98, 4.303, 22.607], [0.232, 0.168, 22.309], [0.237, 6.893, 23.702], [7.116, 8.232, 20.04], [5.361, 9.248, 20.59], [7.235, 5.418, 22.322], [-0.102, 8.248, 16.605], [7.235, 0.169, 22.316], [5.486, 5.749, 24.133], [0.216, 2.889, 22.118], [3.733, 1.64, 23.702], [5.584, 6.854, 19.845], [1.982, 0.5, 24.119], [3.81, 4.274, 18.568], [5.48, 2.937, 24.086], [2.025, 9.271, 20.402], [1.992, 8.193, 24.065], [3.751, 8.142, 22.113], [0.228, 1.641, 23.701], [0.286, 9.268, 18.451], [3.742, 6.895, 23.701], [7.008, 9.812, 18.843], [8.987, 8.19, 24.079], [7.589, 7.206, 15.019], [1.988, 5.753, 24.125], [1.975, 2.939, 24.068], [5.487, 9.554, 22.597], [0.357, 7.983, 19.999], [8.983, 0.495, 24.126], [3.736, 0.169, 22.307], [5.492, 8.191, 24.076], [7.226, 2.935, 20.026], [5.892, 0.479, 17.59], [5.486, 4.304, 22.609], [5.974, 9.248, 16.22], [3.825, 2.818, 19.981], [8.921, 5.56, 16.847], [5.489, 5.403, 18.387], [5.478, 0.494, 24.124], [7.882, 0.874, 17.035], [2.079, 4.011, 20.414], [7.231, 1.641, 23.709], [5.601, 1.931, 16.255], [8.982, 9.554, 22.6], [4.027, 9.822, 18.188], [8.99, 5.747, 24.13], [3.741, 2.89, 22.12], [2.465, 1.472, 19.482], [3.739, 5.417, 22.317], [1.879, 0.245, 17.915], [3.573, 6.871, 18.131], [0.11, 1.186, 18.264], [5.508, 4.077, 20.508], [8.974, 2.938, 24.084], [7.229, 2.888, 22.124], [1.985, 9.558, 22.593], [8.936, 4.097, 20.449], [0.233, 5.415, 22.316], [3.741, 8.148, 19.989], [5.583, 1.845, 19.175], [8.984, -0.016, 18.499], [8.589, 1.509, 19.803], [9.052, 9.279, 20.418], [7.296, 4.442, 18.576], [1.984, 5.295, 18.701], [8.726, 6.833, 19.736], [0.231, 8.14, 22.116], [7.239, 6.894, 23.708], [4.093, 8.251, 16.727], [7.241, 8.139, 22.118], [0.198, 7.157, 15.023], [10.133, 10.03, 15.836], [2.063, 6.761, 20.186], [7.549, 3.409, 14.93], [1.92, 4.481, 16.681], [3.674, 7.282, 15.159], [3.486, 2.477, 13.163], [2.112, 9.038, 16.524], [8.929, 1.267, 15.121], [0.336, 6.694, 18.307], [2.37, 3.267, 14.609], [3.584, 5.139, 15.143], [0.744, 5.325, 12.391], [2.148, 1.722, 16.681], [5.461, 4.582, 16.396], [0.257, 2.504, 19.945], [6.908, 3.328, 12.363], [9.152, 5.321, 18.632], [9.074, 5.629, 14.691], [3.073, 0.894, 13.818], [0.206, 4.21, 18.614], [1.732, 8.83, 14.093]]}, "run_times": ["melt and quench of 2 cells with the learned potential PET-MAD, 64 runs (166 atoms): 3,038 to 5,411 s each on 4 vCPUs (AMD EPYC).", "r²SCAN relaxation, 128 runs (166 atoms): 117 to 782 s each on 16 vCPUs (AMD EPYC, Intel Xeon).", "HSE06 single point, 4 runs (166 atoms): 373 to 841 s each on 16 vCPUs (AMD EPYC, Intel Xeon)."]}